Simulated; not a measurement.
{"material": "amorphous Si₇₅B₂₅ oxide", "family": "silicate glasses and oxynitrides", "design": {"base": "Si", "second": "B", "second_percent": 25, "third": null, "third_percent": 0, "fourth": null, "fourth_percent": 0, "nitrogen": 0}, "nominal_atomic_percent": {"B": 8.7, "O": 65.22, "Si": 26.09}, "method": "One cell of this glass, which learned potentials quenched from the melt and DFT then relaxed. One cell's values scatter about the glass's. Springs kept the hot anions from pairing. So fast a quench leaves more disorder than a real glass has, and the composition may really crystallise or unmix. VASP then calculated the cells in r²SCAN+rVV10 at one k-point, without spin. A cell counts as relaxed if no force is over 0.15 eV/Å. A learned potential proposes how the ions follow a strain or a field, and directions in which it slides are pinned. That can leave one cell's modulus a fifth too high. The moduli are Voigt's averages, an upper bound. Neighbours are counted within 1.32 times the cation's usual distance to its three nearest anions, and their means are over the cations. The mean bond length averages each kind of bond's median. The formation energy is from the elements' crystals and molecules, whose runs had their own cutoff and k-meshes, with no correction. The electrons' responses are plain r²SCAN's. The spectrum is of independent electrons on a finer mesh, with the empty bands raised by HSE06's shift. Tauc's line is fitted where α is 30,000 to 200,000 per cm, and no gap is given where it ends well below the cells' lowest transitions. The index is at 633 nm, from ε∞ in a finite field, with that spectrum's dispersion.", "check_against_measurements": {"summary": "Against measurements on dense films and bulk glasses of oxides and oxynitrides, this method's mean error, and its root-mean-square error in a change, were: density 1% low and 5% (45 cases); Young's modulus 18% low and 21% (29 cases); index 1% high and 3% (34 cases); dielectric constant κ 3% low and 37% (76 cases); Tauc gap 13% low and 23% (31 cases, and 1 with no value). Over amorphous materials of all sorts, they were 1% high and 2% for 50 bond lengths, and 1% high and 13% for 53 coordination numbers. No formation energy or thermal conductivity was compared.", "properties": {"density": {"bar": "met", "least_change_taken_as_resolved": "12%"}, "Young's modulus": {"bar": "missed, with an error in a change of 21% (23% among films), against a bar of 11% and 64% for predicting no change", "least_change_taken_as_resolved": "26%"}, "refractive index": {"bar": "missed, with an error in a change of 4.1% among films, against a bar of 3.5% and 19% for predicting no change", "least_change_taken_as_resolved": "7%"}, "dielectric constant κ": {"bar": "missed, with an error in a change of 37% (45% among films), against a bar of 15% and 90% for predicting no change", "least_change_taken_as_resolved": "45%"}, "Tauc gap": {"bar": "missed, with an error in a change of 23%, against a bar of 9% and 39% for predicting no change", "least_change_taken_as_resolved": "26%"}, "mean bond length": {"bar": "missed, with an error in a change of 2.7% among films, against a bar of 2% and 22% for predicting no change", "least_change_taken_as_resolved": "4%"}, "mean coordination number": {"bar": "missed, with an error in a change of 13% (15% among films), against a bar of 10% and 69% for predicting no change", "least_change_taken_as_resolved": "17%"}}}, "atoms_in_the_cell": {"B": 8, "O": 64, "Si": 26}, "density_g_per_cm3": 2.079, "youngs_modulus_gpa": 50.037, "mean_coordination": 3.765, "mean_bond_length_angstrom": 1.576, "formation_energy_ev_per_atom": -2.853, "bulk_modulus_gpa": 24.708, "shear_modulus_gpa": 21.522, "failures": [], "structure_from_the_learned_potential": {"cubic_cell_side_angstrom": 11.398, "positions_angstrom": {"B": [[10.675, 3.994, 5.744], [5.284, 1.24, 1.704], [3.61, 3.808, 6.697], [9.894, 10.715, 9.156], [0.103, 9.108, 2.076], [6.7, 9.433, 5.52], [1.637, 0.924, 3.256], [4.073, 1.485, 6.023]], "O": [[7.748, 2.534, 10.428], [10.562, 9.883, 10.004], [9.745, 7.567, 4.106], [7.156, 6.394, 7.237], [0.416, 0.459, 11.121], [5.153, 0.831, 5.538], [4.703, 6.088, 1.293], [0.591, 7.591, 5.353], [0.002, 3.794, 6.901], [10.234, 10.766, 5.38], [7.362, 8.251, 5.332], [3.373, 3.984, 1.608], [9.978, 10.418, 7.837], [3.489, 9.754, 7.565], [5.828, 3.843, 0.474], [9.505, 7.028, 6.495], [5.701, 0.967, 2.979], [11.224, 1.183, 7.092], [0.697, 0.689, 4.204], [9.254, 0.448, 9.636], [9.499, 10.664, 0.824], [3.975, 1.506, 1.368], [4.866, 5.715, 4.01], [3.455, 3.568, 8.038], [5.214, 2.573, 9.748], [5.573, 4.961, 8.609], [7.727, 9.249, 10.816], [7.959, 5.673, 4.791], [6.878, 5.358, 2.462], [1.115, 10.377, 6.723], [3.454, 5.064, 6.212], [5.924, 7.813, 2.78], [9.669, 1.027, 3.403], [0.545, 9.606, 0.886], [7.566, 1.593, 4.799], [3.991, 2.836, 5.833], [10.96, 9.982, 3.013], [6.802, 10.452, 4.593], [3.788, 4.7, 10.492], [0.739, 2.415, 9.191], [4.844, 7.463, 7.801], [10.764, 5.201, 5.094], [5.93, 9.626, 6.626], [8.478, 3.468, 3.217], [11.309, 7.741, 2.129], [1.863, 2.189, 2.83], [6.99, 10.04, 1.79], [4.393, 9.845, 2.563], [6.498, 7.152, 9.776], [10.319, 2.504, 11.032], [9.615, 2.771, 8.532], [6.18, 1.275, 0.657], [9.416, 5.748, 2.409], [5.341, 8.693, 0.318], [1.689, 2.596, 0.24], [8.811, 8.213, 1.614], [3.307, 7.533, 5.322], [3.049, 0.826, 6.638], [2.189, 5.98, 3.93], [9.89, 2.948, 5.296], [5.569, 9.536, 9.217], [3.184, 10.269, 4.973], [2.307, 11.271, 2.699], [2.058, 8.689, 3.292]], "Si": [[2.693, 10.64, 6.48], [9.187, 2.057, 9.929], [10.945, 10.54, 0.035], [6.017, 6.484, 8.365], [1.912, 7.527, 4.43], [6.251, 2.525, 11.015], [4.425, 4.67, 0.59], [11.114, 2.552, 7.916], [7.965, 6.865, 5.933], [2.72, 2.526, 1.494], [0.466, 2.034, 10.757], [8.916, 2.256, 4.186], [10.567, 6.818, 5.294], [10.703, 11.283, 3.933], [9.796, 7.31, 2.517], [4.48, 3.94, 9.222], [5.575, 6.252, 2.651], [6.275, 8.653, 10.38], [3.549, 5.954, 4.886], [5.647, 9.113, 1.862], [4.938, 9.089, 7.779], [6.321, 0.613, 4.446], [8.218, 5.057, 3.284], [3.025, 10.008, 3.394], [11.021, 11.023, 6.766], [8.287, 9.584, 0.913]]}}, "structure_relaxed_by_dft": {"cubic_cell_side_angstrom": 11.371, "positions_angstrom": {"B": [[10.664, 3.975, 5.715], [5.269, 1.247, 1.715], [3.588, 3.803, 6.674], [9.863, 10.686, 9.148], [0.136, 9.07, 2.082], [6.681, 9.396, 5.503], [1.618, 0.941, 3.261], [4.049, 1.473, 6.012]], "O": [[7.721, 2.539, 10.392], [10.553, 9.854, 9.985], [9.718, 7.547, 4.083], [7.134, 6.366, 7.218], [0.43, 0.464, 11.103], [5.138, 0.82, 5.547], [4.692, 6.103, 1.282], [0.594, 7.583, 5.315], [0.018, 3.775, 6.873], [10.182, 10.738, 5.366], [7.343, 8.215, 5.308], [3.37, 4.001, 1.635], [9.931, 10.393, 7.824], [3.471, 9.72, 7.546], [5.805, 3.845, 0.469], [9.487, 7.012, 6.476], [5.681, 0.975, 2.991], [11.211, 1.167, 7.079], [0.675, 0.69, 4.203], [9.225, 0.442, 9.637], [9.504, 10.64, 0.836], [3.963, 1.524, 1.38], [4.87, 5.696, 3.994], [3.434, 3.563, 8.016], [5.176, 2.556, 9.733], [5.559, 4.94, 8.606], [7.72, 9.251, 10.785], [7.944, 5.641, 4.775], [6.878, 5.373, 2.427], [1.09, 10.323, 6.694], [3.443, 5.062, 6.189], [5.909, 7.817, 2.796], [9.633, 1.009, 3.372], [0.573, 9.579, 0.895], [7.554, 1.577, 4.811], [3.955, 2.824, 5.809], [10.952, 9.937, 3.019], [6.774, 10.415, 4.575], [3.756, 4.691, 10.472], [0.748, 2.412, 9.174], [4.824, 7.435, 7.796], [10.749, 5.189, 5.072], [5.917, 9.587, 6.615], [8.43, 3.442, 3.2], [11.301, 7.699, 2.123], [1.855, 2.212, 2.852], [6.999, 10.031, 1.802], [4.388, 9.851, 2.551], [6.492, 7.139, 9.762], [10.295, 2.503, 11.013], [9.599, 2.756, 8.506], [6.168, 1.277, 0.665], [9.414, 5.712, 2.397], [5.344, 8.687, 0.329], [1.685, 2.605, 0.26], [8.8, 8.183, 1.593], [3.312, 7.527, 5.276], [3.02, 0.815, 6.628], [2.186, 5.962, 3.895], [9.877, 2.934, 5.262], [5.553, 9.522, 9.198], [3.16, 10.245, 4.954], [2.288, 11.265, 2.692], [2.052, 8.676, 3.248]], "Si": [[2.667, 10.602, 6.464], [9.162, 2.055, 9.909], [10.947, 10.512, 0.041], [6.004, 6.461, 8.355], [1.912, 7.513, 4.389], [6.229, 2.522, 10.988], [4.404, 4.679, 0.593], [11.1, 2.54, 7.896], [7.946, 6.837, 5.915], [2.712, 2.545, 1.513], [0.472, 2.039, 10.741], [8.891, 2.237, 4.168], [10.546, 6.801, 5.272], [10.664, 11.242, 3.919], [9.783, 7.278, 2.495], [4.451, 3.928, 9.206], [5.57, 6.255, 2.638], [6.269, 8.645, 10.358], [3.544, 5.939, 4.857], [5.65, 9.114, 1.87], [4.921, 9.063, 7.765], [6.302, 0.606, 4.451], [8.202, 5.035, 3.262], [3.014, 10.0, 3.372], [10.975, 10.985, 6.75], [8.285, 9.569, 0.912]]}}, "run_times": ["melt and quench on the learned potential PET-MAD-S 1.6, 6 runs (98 to 103 atoms): 2,999 to 7,600 s each on 4 vCPUs (AMD EPYC, Intel Xeon).", "r²SCAN+rVV10 relaxation in VASP, 6 runs (98 to 103 atoms): 210 to 592 s each on 16 vCPUs (AMD EPYC, Intel Xeon).", "r²SCAN response to a field in VASP, 4 runs (98 to 103 atoms): 731 to 890 s each on 16 vCPUs (Intel Xeon).", "r²SCAN response to a field in VASP (again, by damped steps, as the Born charges had missed their sum rule), 3 runs (98 to 103 atoms): 1,344 to 1,636 s each on 16 vCPUs (AMD EPYC, Intel Xeon).", "r²SCAN+rVV10 force constants in VASP, 4 runs (98 to 103 atoms): 392 to 591 s each on 16 vCPUs (AMD EPYC, Intel Xeon).", "r²SCAN+rVV10 elastic constants in VASP, 6 runs (98 to 103 atoms): 562 to 1,104 s each on 16 vCPUs (AMD EPYC, Intel Xeon).", "HSE06 levels in VASP, 4 runs (98 to 103 atoms): 112 to 225 s each on 16 vCPUs (AMD EPYC).", "r²SCAN optical spectrum in VASP, 4 runs (98 to 103 atoms): 361 to 684 s each on 16 vCPUs (AMD EPYC, Intel Xeon)."]}